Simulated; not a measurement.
{"fragment": "SiBr2N(CH3)2", "formula": "SiC2H6NBr2", "face": "TaSi₂(10-12)", "about": "Part of a network of reactions for the thermal atomic layer deposition of TaSi2 on itself. The slab was cut from the crystal at rev-vdW-DF2's lattice (a = 4.800, c = 6.586 Å), and is 7.6 Å thick, with its lowest 52% of atoms held and Si outermost. In rev-vdW-DF2 it had the lowest surface energy of 24 endings of 6 low-index faces that aren't polar, each in its smallest cell, at chemical potentials midway between those of the film's equilibria with its two neighbouring solids. In rev-vdW-DF2's tests of this slab with Cl, CO and an adatom, a finer k-mesh than the energies' moved an energy of adsorption by up to 0.009 eV (0.6%), a wider cell (where the site was the same) by 0.01 eV (0.7%), and more held layers by 0.06 eV (3.8%), where the percentages are of those energies' mean size.", "method": "Plane-wave PAW DFT. rev-vdW-DF2 made the structures and vibrations, from starts that learned potentials proposed, and r²SCAN+rVV10, optB88-vdW and RPBE are single points on those structures. optB88-vdW is close kin to rev-vdW-DF2, so their agreement shows little, and RPBE has no dispersion, so it binds large fragments too weakly. A star marks what is adsorbed. Each fragment is alone in its cell on a clean face, where a film that grows is crowded and rough. Energies are electronic, with no zero-point energy unless they say so. The slab is Ta27Si60, with its lowest 45 atoms held, in a cell of 1.53 nm² by 25 Å, with a dipole correction. Its k-mesh is 2×2 shifted for structures and 3×3 shifted for energies, which are extrapolated from a Gaussian smearing of 0.2 eV. Each energy had a search for lower electronic states. rev-vdW-DF2's also tested for a magnet, and the other methods have spin only where it found one. Free molecules and solids were relaxed in rev-vdW-DF2 too, in cells and meshes of their own, and each method has one cutoff for them and the slab. Atoms count as bonded within 1.22 times the sum of their covalent radii plus 0.1 Å, and hollows of different stacking aren't told apart. Wavenumbers are with the slab held still, so by the reduced mass the stretch of a bond to one of its atoms is too low, by up to about half where that atom is much the lighter.", "search": "The learned potential PET-MAD relaxed 112 starts, which were made by docking it at random sites. It then tried 96 changes to the lowest. Another learned potential relaxed 144 more starts. DFT relaxed 5 of the proposed structures.", "known_errors": ["Against 9 binding energies of H, O and small molecules on Ru, Rh and Ir, derived from measurements, the mean absolute error was 0.33 eV (29% of the mean size) in rev-vdW-DF2, 0.49 (43%) in r²SCAN+rVV10, 0.33 (29%) in optB88-vdW and 0.29 (25%) in RPBE. In rev-vdW-DF2, all of them were too strong. RPBE's error is mostly that of NH₃ and two alkanes, which it binds too weakly or not at all. In rev-vdW-DF2, 7 differences between them of over 0.2 eV (0.61 on average) were 25% off, and 100% had the right sign. So rev-vdW-DF2 missed our pass mark (0.2 eV and 25%, with differences under 50% off and 85% right in sign). Trends between faces are barely tested. No measured case had a halogen, a precursor or a large ligand, or was on Mo or a compound.", "A random 75 early fragments were searched again, about three times as hard and from another seed. In rev-vdW-DF2 that found a state over 0.1 eV lower (3% of a mean formation energy) in 6 of them, by at most 0.8 eV. The larger ones among them had had about 50 to 65 starts on PET-MAD, where later ones have 112."], "first_starts_that_became_something_else_on_PET-MAD": {"SiBrN(CH3)2* + Br*": 26, "SiN(CH3)2* + 2 Br*": 5}, "formation_energy_eV": {"reaction": "2 CH4(g) + NH3(g) + SiH4(g) + 2 HBr(g) → SiBr2N(CH3)2* + 5.5 H2(g)", "rev-vdW-DF2": -1.89, "r²SCAN+rVV10": -1.81, "optB88-vdW": -1.96, "RPBE": 0.16, "range": "2.12 eV, 146% of their mean size (0.15 eV without RPBE)", "signs": "differ, but only by RPBE's"}, "in_rev-vdW-DF2": {"bonded": "N to 1 Si; Si to 1 Si and 1 Ta", "bonds_to_the_slab_Å": {"N5–Si(s)": [1.94], "Si10–Ta(s)": [2.61], "Si10–Si(s)": [2.67]}, "own_bonds_Å": {"C1–N5": 1.49, "N5–C6": 1.49, "N5–Si10": 1.95, "Si10–Br11": 2.28, "Si10–Br12": 2.29}, "bader_charge_e": -0.59, "bader_charges_e": {"C1": 0.27, "N5": -1.5, "C6": 0.28, "Si10": 1.45, "Br11": -0.65, "Br12": -0.64}, "work_function_eV": {"clean": 4.94, "with_it": 4.69}, "d_band_centre_of_the_bonded_atoms_when_clean_eV": 0.62, "largest_move_of_a_slab_atom_Å": 0.18, "poses_and_their_eV_above_it_on_the_structures_mesh": [["N to 1 Si; Si to 1 Si and 1 Ta", 0.0], ["N to 1 Si; Si to 1 Si and 1 Ta; Br to 1 Ta", 0.09], ["N to 1 Si; Si to 1 Si and 1 Ta; Br to 1 Ta", 0.22], ["N to 1 Si; Si to 1 Si and 1 Ta", 0.42], ["N to 1 Si; Si to 1 Si and 1 Ta; Br to 1 Si and 1 Ta", 0.42]], "structure_Å": "C1 0.00 0.00 2.39; H2 0.35 -1.02 2.19; H3 -0.96 0.16 1.89; H4 -0.14 0.14 3.47; N5 1.02 0.97 1.89; C6 2.31 0.70 2.58; H7 2.20 0.86 3.66; H8 3.09 1.37 2.19; H9 2.60 -0.34 2.38; Si10 0.30 2.78 1.76; Br11 -1.23 2.91 3.45; Br12 2.03 3.95 2.70; Si(s) 1.09 0.98 -0.04; Ta(s) -0.45 2.98 -0.73"}, "run_times": ["a search for a fragment's poses with the learned potential PET-MAD (99 atoms): 1,382 s on 16 vCPUs (Intel Xeon).", "relaxations with a learned potential, and not DFT (99 atoms): 34 s on one shared H100.", "rev-vdW-DF2 relaxation of a slab, 6 runs (87 to 99 atoms): 36 to 451 s each on 16 vCPUs (AMD EPYC, Intel Xeon).", "rev-vdW-DF2 single point on a slab, with a search for lower electronic states, 4 runs (87 to 99 atoms): 24 to 876 s each on 16 vCPUs (AMD EPYC).", "r²SCAN+rVV10 single point on a slab, with a search for lower electronic states, 2 runs (87 to 99 atoms): 135 to 248 s each on 16 vCPUs (AMD EPYC).", "optB88-vdW single point on a slab, with a search for lower electronic states, 2 runs (87 to 99 atoms): 43 to 146 s each on 16 vCPUs (AMD EPYC).", "RPBE single point on a slab, with a search for lower electronic states, 2 runs (87 to 99 atoms): 48 to 50 s each on 16 vCPUs (AMD EPYC).", "rev-vdW-DF2 force constants of an adsorbate by finite differences in the DFT code, 2 runs (99 atoms): 1,072 to 1,245 s each on 16 vCPUs (AMD EPYC, Intel Xeon)."]}